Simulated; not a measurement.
{"formula": "ErPdBi", "space_group": "F-43m", "property": "relaxed structure and ground state", "method": {"name": "SCAN", "program": "VASP 6.6.1", "in_general": "The crystal is relaxed with density functional theory in VASP, a plane-wave PAW code, using SCAN, a meta-GGA functional, with spin. DFT starts from a learned potential's guess (PET-MAD or PET-OMat) where that lies near the starting structure, and from the starting structure too where the guess goes far. A few collinear magnetic orders are tried wherever a moment survives, and the relaxation keeps the starting symmetry unless such an order lowers it. All this is at 0 K, for perfectly ordered crystals, without zero-point energy, spin–orbit coupling, a Hubbard U or long-range dispersion forces. VASP gives the energies, forces and stresses, and our own optimiser moves the atoms and the cell, with the stress corrected for the finite cutoff.", "caveats": ["Holding 4f in the core can leave false steps in formation energy against La and Lu, which keep it in the valence. We haven't measured them in SCAN. A frozen 4f shell overstates the lanthanides' contraction. In our r²SCAN tests against measured cells, insulators' volumes were typically 2% too large with Pr or Nd and 1 to 2% too small with Dy to Tm, against 0.5% too large with Y, La or Lu.", "Our PAW files hold the 4f electrons of Er in the core, as those of a trivalent ion, so its 4f moments and levels are left out unless a method treats that shell by name."]}, "notes": ["Er is calculated as trivalent, with its 4f electrons held in the core, so their moment and levels are left out.", "Holding 4f in the core can leave false steps in formation energy against La and Lu, which keep it in the valence. We haven't measured them in SCAN. A frozen 4f shell overstates the lanthanides' contraction. In our r²SCAN tests against measured cells, insulators' volumes were typically 2% too large with Pr or Nd and 1 to 2% too small with Dy to Tm, against 0.5% too large with Y, La or Lu."], "values": {"volume_Å3_per_atom": 23.82, "density_g_per_cm3": 11.21, "formation_energy_eV_per_atom": -1.093, "band_gap_eV": 0.0, "magnetic_order_without_4f_moments": "none"}, "structure": {"cell": {"a": 6.588}, "sites": [["Er", "4a", 0, 0, 0], ["Pd", "4c", 0.25, 0.25, 0.25], ["Bi", "4b", 0.5, 0.5, 0.5]], "relaxed_in": "SCAN", "starting_structure": "a calculated one from the Materials Project", "before_relaxation": {"space_group": "F-43m", "cell": {"a": 6.642}, "sites": [["Er", "4a", 0, 0, 0], ["Pd", "4c", 0.25, 0.25, 0.25], ["Bi", "4b", 0.5, 0.5, 0.5]]}}, "notes_on_the_results": {"notes": ["Relaxed ErPdBi: space group F-43m, 3 atoms in the primitive cell, 23.82 Å³ per atom, 11.21 g/cm³", "Neighbours: Er has 4 Pd at 2.85 Å and 6 Bi at 3.29 Å. Pd has 4 Bi at 2.85 Å and 4 Er at 2.85 Å. Bi has 4 Pd at 2.85 Å and 6 Er at 3.29 Å.", "Formation energy: −1.093 eV per atom, from hcp Er (space group P6_3/mmc, with weak ferromagnetic 5d moments in SCAN), fcc Pd (space group Fm-3m, ferromagnetic in SCAN, unlike the real metal) and rhombohedral Bi (space group R-3m).", "Magnetism: no moments. No lower state came from starting with parallel spins. Er's 4f moment is left out, since its 4f electrons are held in the core.", "Band gap (SCAN): none, or under 0.05 eV, as the valence and conduction bands touch or nearly do. They are at most 0.01 eV apart, and the search goes no further. The density of states at the Fermi level, averaged over about 0.1 eV, is under 0.02 per eV per atom."]}, "run_times": {"this_calculation": ["The learned potential PET-OMat, first guess at the structure, which DFT may not use (3 atoms): 15 s on 4 vCPUs (AMD EPYC).", "VASP, SCAN single point, 3 runs (3 atoms, light settings): from 51 s (4×4×4 k-mesh, spin-polarised) to 89 s (7×7×7 k-mesh, spin-polarised) on 4 vCPUs (AMD EPYC), summing to 3.2 min.", "The learned potential PET-OMat, finite-difference Hessian to precondition DFT's relaxation, 2 runs (3 atoms): 10 to 15 s each on 4 vCPUs.", "VASP, SCAN relaxation, 2 runs (3 atoms, 3 steps): 2.5 min (7×7×7 k-mesh) and 6.2 min (12×12×12 k-mesh) on 4 vCPUs (AMD EPYC).", "VASP, SCAN single point with band energies (3 atoms, 9×9×9 k-mesh, bands at 265 k-points): 6.4 min on 4 vCPUs (AMD EPYC).", "Together these used 76 vCPU-minutes."]}}